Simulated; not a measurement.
{"step": "Si2Cl6* → 2 SiCl3*", "covered_by": "CH2CHCH2*, 2 in the cell, or 1.7 a nm²", "face": "NiSi(111)", "about": "Part of a network of reactions for the thermal atomic layer deposition of NiSi on itself. The slab was cut from the crystal at rev-vdW-DF2's lattice (a = 5.156, b = 3.364, c = 5.600 Å), and is 8.2 Å thick, with its lowest 57% of atoms held and Ni and Si outermost. In rev-vdW-DF2 it had the lowest surface energy, by only 1 to 3%, of 39 endings of 9 low-index faces that aren't polar, each in its smallest cell, at chemical potentials midway between those of the film's equilibria with its two neighbouring solids. In rev-vdW-DF2's tests of this slab with Cl, CO and an adatom, a finer k-mesh than the energies' moved an energy of adsorption by up to 0.01 eV (0.8%), a wider cell (where the site was the same) by 0.009 eV (0.7%), and more held layers by 0.03 eV (2.3%), where the percentages are of those energies' mean size.", "method": "Plane-wave PAW DFT in our DFT code. rev-vdW-DF2 made the structures and vibrations, from starts that learned potentials proposed, and r²SCAN+rVV10, optB88-vdW and RPBE are single points on those structures. optB88-vdW is close kin to rev-vdW-DF2, so their agreement shows little. RPBE has no dispersion, so it binds large fragments too weakly, to the slab and to each other. A star marks what is adsorbed. Energies are electronic, with no zero-point energy unless they say so. PET-MAD ran with D3 dispersion. The slab is Ni42Si48, with its lowest 51 atoms held, in a cell of 1.16 nm² by 27.5 Å, with a dipole correction. Its k-mesh is 2×2 shifted for structures and 3×3 shifted for energies, which are extrapolated from a Gaussian smearing of 0.2 eV. Each energy had a search for lower electronic states. rev-vdW-DF2's also tested for a magnet, and the other methods have spin only where it found one. In a bond or a structure the slab's atoms are marked (s) and the layer's (l), and z is from the slab's highest atom under the layer alone. Atoms count as bonded within 1.22 times the sum of their covalent radii plus 0.1 Å, and hollows of different stacking aren't told apart. Wavenumbers are with the slab held still, so by the reduced mass the stretch of a bond to one of its atoms is too low, by up to about half where that atom is much the lighter. The layer is held still too, so the stretch of a heavy atom's bond to one of its light atoms can be several times too low. The layer's copies are spectators, and whatever the equation names is added to them. Every structure has that same count, which stay whole on the slab but are arranged anew, and its energy is taken against the layer alone, as its own search arranged it, which needn't be the lowest way. What is added can squeeze the spectators into the rest of a small cell, which can cost more than on a wide face at this coverage. Only a metal atom that is added, bare or in a complex, may bond to spectators, and not if one of its ligands is their like. Any other bond to one counts as another species, and so as another step. Whether such a layer would form, or last at a process's temperature, isn't tested here. Each reactant and product is at its lowest found, in a cell of its own with the whole layer. But Si2Cl6* was sought by landing the free molecule, so a lower form may lie behind a barrier. A path may pass through such a form, and the values still count from the given one.", "the_layer_alone_in_rev-vdW-DF2": {"copies_by_their_bonds": {"C to 1 Si (×3)": 2}}, "search": "The learned potential PET-MAD began 36 scans and 80 guesses with the bonds half made, tried tops in 32 further arrangements of the spectators, and refined the lowest. DFT tried 3 of its lowest paths, and a lower one may exist. Moves between sites, of the spectators too, are taken to be faster than the step.", "known_errors": ["Against 15 barriers of small molecules on Ru, Rh, Ir and NiAl, derived from measurements (three are those of functionals that match molecular beams, one of them RPBE), the mean absolute error was 0.41 eV (46% of the mean size) in rev-vdW-DF2, 0.50 (55%) in r²SCAN+rVV10, 0.35 (39%) in optB88-vdW and 0.16 (18%) in RPBE. On average rev-vdW-DF2 put the 7 from the gas 0.56 eV (77%) too low, the 5 splittings on the surface 0.29 eV (31%) too low and the 3 recombinations 0.28 eV (22%) too high. In rev-vdW-DF2, 29 differences between them of over 0.2 eV (0.87 on average) were 58% off, and 86% had the right sign. So rev-vdW-DF2 missed our pass mark (0.2 eV and 25%, with differences under 50% off and 85% right in sign). RPBE met it. Trends between faces are barely tested. No measured case had a halogen, a precursor or a large ligand, or was on Mo or a silicide.", "That check is of clean faces. Among spectators only two values were checked, water's binding among O on Ru and CO's barrier to burning among O on Rh (with 0.44 of a layer, against the measured 0.5), and the mean absolute error was 0.18 eV (20% of the mean size) in rev-vdW-DF2, 0.33 (37%) in r²SCAN+rVV10, 0.18 (21%) in optB88-vdW and 0.27 (30%) in RPBE. These are too few for a pass.", "A lower arrangement may exist. A fragment that is no step's reactant has seldom had such a start.", "Of 161 random states and tops on covered faces, a search twice as long from another seed found one lower by over 0.1 eV for 29 (18%), by 1.12 eV at most, and only a higher one for 25. It found one for 1 of the 2 that had none.", "In 14 random cases with no spin in the narrower cells, VASP's r²SCAN+rVV10 gave the saddles' heights over their two ends within 0.008 eV of this program's on average (1.0% of their mean size), and 0.04 eV at worst."], "outcome": "The top is a saddle that was converged on DFT's forces, with a negative curvature along its mode. DFT relaxations from its two sides gave the structures before and after it. Those could stop at 0.05 eV/Å, so either may be a shelf and no true minimum. It's the highest point of a path of several stages, not all of which DFT followed.", "top_above_the_reactants_eV": {"covered": {"rev-vdW-DF2": 1.15, "r²SCAN+rVV10": 1.37, "optB88-vdW": 1.22, "RPBE": 2.14, "range": "0.99 eV, 67% of their mean size (0.22 eV without RPBE)"}}, "top_above_the_free_molecule_eV": {"covered": {"rev-vdW-DF2": 0.52, "r²SCAN+rVV10": 0.7, "optB88-vdW": 0.38, "RPBE": 2.61, "range": "2.23 eV, 212% of their mean size (0.32 eV without RPBE)", "signs": "agree"}}, "rates": {"about": "By transition-state theory, at kT/h over the highest in free energy of the top and the two sides, with no tunnelling, diffusion or count of equivalent paths. Where two fragments meet, a constant is per site, and is to be multiplied by both coverages. The adsorbate's atoms vibrate harmonically on a rigid slab, with imaginary modes and those under 50 cm⁻¹ raised to that, which understates the entropy of what is loosely bound. They leave out the layer's own vibrations and the entropy of its arrangements. The products apart have no energy here, so no rise to them is counted.", "°C": [200, 300, 400], "forward": {"rev-vdW-DF2_zero_point_change_to_the_top_eV": -0.05, "rev-vdW-DF2_prefactor_over_the_top_at_300_°C_per_s": "8.3e+11", "log10_rate_constant_per_s": {"rev-vdW-DF2": [0.2, 2.3, 3.7], "r²SCAN+rVV10": [-2.2, 0.3, 2.1], "optB88-vdW": [-0.6, 1.6, 3.2], "RPBE": [-10.5, -6.5, -3.7], "range": [10.7, 8.8, 7.4], "range_without_RPBE": [2.4, 2.0, 1.6]}}, "from_the_gas": {"about": "Of an ideal gas that is trapped at every collision, and then either leaves or takes this step, on 15 sites a nm². It assumes a free way to where the path begins, which may be a ready hole in the layer, so the real chance may be orders of magnitude lower.", "collisions_per_site_and_s_at_10_Pa": [4900.0, 4500.0, 4100.0], "log10_chance_per_collision_if_the_way_in_is_free": {"rev-vdW-DF2": [-10.9, -9.7, -8.9], "r²SCAN+rVV10": [-12.8, -11.4, -10.3], "optB88-vdW": [-9.4, -8.5, -7.9], "RPBE": [-33.1, -28.1, -24.6], "range": [23.7, 19.6, 16.7], "range_without_RPBE": [3.4, 2.9, 2.4]}}}, "in_rev-vdW-DF2": {"apart": {"Si2Cl6*": "it lies clear of the slab"}, "along_the_path": {"before": {"eV_against_the_top_on_the_structures_mesh": -0.98, "parting_Si2–Si5_Å": 2.41, "bonded": "Si to 1 Si; Cl to 1 Ni"}, "top": {"eV_against_the_top_on_the_structures_mesh": 0.0, "parting_Si2–Si5_Å": 2.9, "bonded": "Si to 1 Si (×2); Cl to 1 Ni"}, "after": {"eV_against_the_top_on_the_structures_mesh": -1.12, "parting_Si2–Si5_Å": 4.71, "bonded": "Si to 1 Si (×2)"}}, "at_the_top": {"bonds_to_the_slab_Å": {"Si2–Si(s)": [2.6], "Si5–Si(s)": [2.37], "Cl7–Ni(s)": [2.35]}, "own_bonds_Å": {"Cl1–Si2": 2.1, "Si2–Cl3": 2.12, "Si2–Cl4": 2.1, "Si2–Si5": 2.9, "Si5–Cl6": 2.18, "Si5–Cl7": 2.42, "Si5–Cl8": 2.08}, "bader_charge_e": -0.85, "bader_charges_e": {"Cl1": -0.72, "Si2": 1.8, "Cl3": -0.69, "Cl4": -0.72, "Si5": 1.45, "Cl6": -0.7, "Cl7": -0.55, "Cl8": -0.71}, "work_function_eV": {"the_layer_alone": 4.2, "with_it": 5.21}, "wavenumbers_cm-1": "115i 32 42 52 66 84 90 95 100 109 128 134 162 180 185 188 212 235 271 372 421 452 480 499", "to_the_nearest_spectators_Å": ["Cl6–H(l) 2.52", "Cl4–H(l) 2.62"], "structure_Å": "Cl1 0.00 0.00 3.23; Si2 2.05 0.11 2.75; Cl3 2.82 0.73 4.62; Cl4 2.65 -1.90 2.72; Si5 4.03 2.16 2.22; Cl6 2.27 3.41 2.57; Cl7 5.32 0.11 2.19; Cl8 5.31 3.04 3.62; Si(s) 1.70 0.58 0.22; Si(s) 4.85 2.23 -0.01; Ni(s) 5.42 -0.06 -0.15; H(l) 3.54 5.47 1.87; H(l) 0.88 -3.54 1.69"}}, "notes": ["The clean face's top is no saddle.", "The two faces' tops are bound in unlike ways, so their difference includes a change of path.", "In RPBE the reactant lies above the free molecule at this structure, so barriers and rates from that state mean little there."], "run_times": ["a search for a fragment's layers with the learned potential PET-MAD (154 atoms): 4,420 s on 16 vCPUs (AMD EPYC).", "anneals by molecular dynamics, and relaxations with a learned potential, and not DFT (106 atoms): 54 s on one shared H100.", "relaxations with a learned potential, and not DFT (106 atoms): 1 s on one shared H100.", "rev-vdW-DF2 relaxation of a slab in our DFT code, 3 runs (106 atoms): 80 to 376 s each on 16 vCPUs (AMD EPYC, Intel Xeon).", "rev-vdW-DF2 single point on a slab in our DFT code, with a search for lower electronic states, 3 runs (106 to 114 atoms): 76 to 468 s each on 16 vCPUs (AMD EPYC, Intel Xeon).", "a search for a fragment's poses with the learned potential PET-MAD (98 atoms): 642 s on 16 vCPUs (AMD EPYC).", "a search for a step's saddles with the learned potential PET-MAD, 2 runs (98 to 114 atoms): 4,382 to 6,694 s each on 16 vCPUs (AMD EPYC).", "a search for a fragment's poses among spectators with the learned potential PET-MAD (114 atoms): 500 s on 16 vCPUs (Intel Xeon).", "rev-vdW-DF2 search for a saddle and its ends in our DFT code, with the learned potential PET-MAD choosing the steps (114 atoms): 1,394 s on 16 vCPUs (AMD EPYC).", "r²SCAN+rVV10 single point on a slab in our DFT code, with a search for lower electronic states, 2 runs (106 to 114 atoms): 175 to 193 s each on 16 vCPUs (AMD EPYC).", "optB88-vdW single point on a slab in our DFT code, with a search for lower electronic states, 2 runs (106 to 114 atoms): 52 to 135 s each on 16 vCPUs (AMD EPYC, Intel Xeon).", "RPBE single point on a slab in our DFT code, with a search for lower electronic states, 2 runs (106 to 114 atoms): 62 to 72 s each on 16 vCPUs (AMD EPYC).", "rev-vdW-DF2 force constants of an adsorbate by finite differences in our DFT code, 2 runs (114 atoms): 416 to 573 s each on 16 vCPUs (AMD EPYC, Intel Xeon)."]}